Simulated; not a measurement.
{"formula": "WMoSe4", "space_group": "P-6m2", "property": "core-level shift in X-ray photoemission", "of": {"line": "Mo 3d", "reference": "molybdenum, in space group 229"}, "method": {"name": "r²SCAN without spin–orbit coupling, with a core electron taken out of one atom in a supercell of 48 atoms, and the valence electrons relaxed (ΔSCF). Our own script subtracts the reference crystal's result", "program": "VASP 6.6.1, with our DFT code and pydefect 0.10.1 for a charged supercell's images", "known_error": "In our tests on 31 lines of mostly covalent crystals with a gap and no oxygen or halogen, it missed the measured shifts by 0.3 eV on average, usually too high, and by about 0.9 in diamond, AlN and ZnS, while in ionic oxides most shifts were about 1 eV too high."}, "notes": ["The hole leaves the supercell charged. The screening part includes a correction of +0.12 eV for its periodic images, with the electrons' permittivity of 6.6 to 15.2 that our DFT code gives in r²SCAN.", "Counted from the valence band's top, as the known error's measurements of such crystals are too, a shift tells as much of that top as of the atom's charge. Counted from the Fermi level, as most spectra are, the line would lie higher by up to that top's real distance from the conduction band. The top is r²SCAN's, whose error differs between kinds of state, so a small shift between two crystals with unlike tops may be the functional's.", "A positive shift is a higher binding energy than the reference's. The initial-state part is from the level's depth in the ground state, and the screening part is positive where the hole is screened less well than in the reference. Satellites, vibrations and surfaces are left out.", "The level's depth is from the crystal's own cell, and the screening part from two runs of the supercell with the same settings, with the hole and without. There the hole's atom is a species of its own, and the others may have softer PAW files.", "The reference was calculated at its measured structure."], "caution": "The crystal's structure or ground state is in some doubt; see the notes after the results.", "structure": {"cell": {"a": 3.305, "c": 13.125}, "sites": [["W", "1a", 0, 0, 0], ["Mo", "1d", "1/3", "2/3", 0.5], ["Se", "2h", "1/3", "2/3", 0.1267], ["Se", "2i", "2/3", "1/3", 0.3737]], "relaxed_in": "r²SCAN+rVV10", "starting_structure": "a calculated one from the Open Quantum Materials Database"}, "values": {"binding_energy_from_the_valence_band_top_eV": 228.36, "binding_energy_shift_eV": 0.46, "initial_state_part_eV": 0.31, "screening_part_eV": 0.14, "counted_from": "the valence band's top", "reference_counted_from": "the Fermi level"}, "ground_state": {"method": "r²SCAN+rVV10", "program": "our DFT code", "energy_above_hull_meV_per_atom": 3, "magnetic_order": "none"}, "notes_on_the_results": {"notes": ["The remaining notes are on the crystal's structure and ground state.", "The crystal's relaxation began in space group Amm2 with 6 atoms in the primitive cell, and ended within 0.03 Å of the higher symmetry of space group P-6m2.", "At its size, the gap in r²SCAN+rVV10 is typically 20 to 40% too narrow, by our tests, and can be under half the real one."]}, "run_times": {"this_property": ["Our DFT code, r²SCAN DFPT permittivity and Born charges with their ground state (6 atoms, 256 k-points, further k-points of its own for the field's response): 36 s on 16 vCPUs (AMD EPYC).", "pydefect, image-charge correction: 2 s on 4 vCPUs (Intel Xeon).", "Its runs, timed or not, include those on its reference."]}}